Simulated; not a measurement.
{"formula": "C12H12O3", "space_group": "P-1", "property": "electric field gradients and quadrupole couplings", "method": {"name": "r²SCAN+rVV10", "program": "dft", "known_error": "In our tests on 74 crystals, 83 quadrupole couplings of various elements lay typically 10% from the measured ones, and within 25% four times in five, though small ones can be far off."}, "notes": ["The gradients are for atoms at rest. Vzz is the tensor's principal value of largest size. A coupling is the size of eQVzz/h, for the isotope's tabulated quadrupole moment Q (Stone, IAEA, INDC(NDS)-0833, 2021). A site's number counts its element's sites in the structure's order.", "Our tests had no ²H. Where water or a CH₃, NH₃ or NH₄ group turns, a measured coupling is an average, and can be far smaller.", "The remaining notes are on the crystal's structure and ground state.", "In a crystal of molecules, the gap in r²SCAN+rVV10 was typically 35 to 45% narrower than by G₀W₀ in our tests."], "caution": "Some of these results are doubtful; see the notes after them.", "values": {"sites": {"C1": {"Vzz_1e21_V_per_m2": 3.86, "asymmetry": 0.22}, "C2": {"Vzz_1e21_V_per_m2": 2.06, "asymmetry": 0.34}, "C3": {"Vzz_1e21_V_per_m2": 1.81, "asymmetry": 0.31}, "C4": {"Vzz_1e21_V_per_m2": -3.6, "asymmetry": 0.03}, "C5": {"Vzz_1e21_V_per_m2": 0.85, "asymmetry": 0.16}, "C6": {"Vzz_1e21_V_per_m2": 3.43, "asymmetry": 0.05}, "C7": {"Vzz_1e21_V_per_m2": 1.68, "asymmetry": 0.82}, "C8": {"Vzz_1e21_V_per_m2": 4.89, "asymmetry": 0.21}, "C9": {"Vzz_1e21_V_per_m2": 3.1, "asymmetry": 0.25}, "C10": {"Vzz_1e21_V_per_m2": 2.63, "asymmetry": 0.02}, "C11": {"Vzz_1e21_V_per_m2": -3.76, "asymmetry": 0.86}, "C12": {"Vzz_1e21_V_per_m2": 1.05, "asymmetry": 0.47}, "H1": {"Vzz_1e21_V_per_m2": 2.69, "asymmetry": 0.03, "isotope": "2H", "quadrupole_coupling_size_MHz": 0.186, "highest_NQR_line_MHz": 0.14}, "H2": {"Vzz_1e21_V_per_m2": 2.82, "asymmetry": 0.06, "isotope": "2H", "quadrupole_coupling_size_MHz": 0.195, "highest_NQR_line_MHz": 0.149}, "H3": {"Vzz_1e21_V_per_m2": 2.81, "asymmetry": 0.03, "isotope": "2H", "quadrupole_coupling_size_MHz": 0.194, "highest_NQR_line_MHz": 0.147}, "H4": {"Vzz_1e21_V_per_m2": 2.94, "asymmetry": 0.07, "isotope": "2H", "quadrupole_coupling_size_MHz": 0.203, "highest_NQR_line_MHz": 0.156}, "H5": {"Vzz_1e21_V_per_m2": 2.83, "asymmetry": 0.05, "isotope": "2H", "quadrupole_coupling_size_MHz": 0.196, "highest_NQR_line_MHz": 0.15}, "H6": {"Vzz_1e21_V_per_m2": 2.86, "asymmetry": 0.03, "isotope": "2H", "quadrupole_coupling_size_MHz": 0.198, "highest_NQR_line_MHz": 0.15}, "H7": {"Vzz_1e21_V_per_m2": 2.86, "asymmetry": 0.07, "isotope": "2H", "quadrupole_coupling_size_MHz": 0.198, "highest_NQR_line_MHz": 0.152}, "H8": {"Vzz_1e21_V_per_m2": 2.83, "asymmetry": 0.04, "isotope": "2H", "quadrupole_coupling_size_MHz": 0.196, "highest_NQR_line_MHz": 0.149}, "H9": {"Vzz_1e21_V_per_m2": 2.86, "asymmetry": 0.04, "isotope": "2H", "quadrupole_coupling_size_MHz": 0.197, "highest_NQR_line_MHz": 0.15}, "H10": {"Vzz_1e21_V_per_m2": 2.86, "asymmetry": 0.05, "isotope": "2H", "quadrupole_coupling_size_MHz": 0.198, "highest_NQR_line_MHz": 0.151}, "H11": {"Vzz_1e21_V_per_m2": 3.5, "asymmetry": 0.14, "isotope": "2H", "quadrupole_coupling_size_MHz": 0.242, "highest_NQR_line_MHz": 0.19}, "H12": {"Vzz_1e21_V_per_m2": 2.83, "asymmetry": 0.04, "isotope": "2H", "quadrupole_coupling_size_MHz": 0.195, "highest_NQR_line_MHz": 0.148}, "O1": {"Vzz_1e21_V_per_m2": 16.4, "asymmetry": 0.69, "Vzz_axis": "at 30° to its shortest bond (to C)", "isotope": "17O", "quadrupole_coupling_size_MHz": 10.1, "highest_NQR_line_MHz": 2.82}, "O2": {"Vzz_1e21_V_per_m2": 15.8, "asymmetry": 0.89, "Vzz_axis": "at 42° to the line to its nearest atom, an H", "isotope": "17O", "quadrupole_coupling_size_MHz": 9.79, "highest_NQR_line_MHz": 2.64}, "O3": {"Vzz_1e21_V_per_m2": -17.5, "asymmetry": 0.11, "Vzz_axis": "at 89° to its shortest bond (to C)", "isotope": "17O", "quadrupole_coupling_size_MHz": 10.8, "highest_NQR_line_MHz": 3.24}}}, "structure": {"cell": {"a": 7.395, "b": 8.467, "c": 8.456, "alpha": 104.87, "beta": 110.91, "gamma": 93.04}, "sites": [["C", "2i", 0.0004, 0.2513, 0.0037], ["C", "2i", 0.0336, 0.9024, 0.6505], ["C", "2i", 0.0624, 0.8899, 0.1501], ["C", "2i", 0.0834, 0.0393, 0.7986], ["C", "2i", 0.1173, 0.5326, 0.3271], ["C", "2i", 0.1623, 0.1646, 0.4481], ["C", "2i", 0.1883, 0.3306, 0.0813], ["C", "2i", 0.2438, 0.4884, 0.2221], ["C", "2i", 0.2594, 0.9607, 0.251], ["C", "2i", 0.3093, 0.0971, 0.3989], ["C", "2i", 0.3352, 0.2722, 0.0012], ["C", "2i", 0.4627, 0.728, 0.8655], ["H", "2i", -0.0035, 0.5896, 0.2568], ["H", "2i", 0.1087, 0.7005, 0.9472], ["H", "2i", 0.0541, 0.4252, 0.3495], ["H", "2i", 0.1491, 0.8541, 0.6118], ["H", "2i", 0.2022, 0.2684, 0.5667], ["H", "2i", 0.2074, 0.6227, 0.4533], ["H", "2i", 0.3726, 0.906, 0.2129], ["H", "2i", 0.3787, 0.7929, 0.937], ["H", "2i", 0.3871, 0.6029, 0.7895], ["H", "2i", 0.4612, 0.1513, 0.4787], ["H", "2i", 0.4565, 0.374, 0.868], ["H", "2i", 0.4772, 0.7968, 0.7769], ["O", "2i", 0.2751, 0.0979, 0.8963], ["O", "2i", 0.3346, 0.3669, 0.8887], ["O", "2i", 0.3898, 0.5876, 0.254]], "relaxed_in": "r²SCAN+rVV10", "starting_structure": "a measured one from the Crystallography Open Database"}, "ground_state": {"method": "r²SCAN+rVV10", "program": "dft", "energy_above_hull_meV_per_atom": 193, "magnetic_order": "none"}, "notes_on_the_results": {"notes": ["By Löwdin's projections, O1's p orbital along the axis of Vzz holds 1.26 electrons, and the two across it 1.72 each on average; O2's p orbital along the axis of Vzz holds 1.32 electrons, and the two across it 1.78 each on average; O3's p orbital along the axis of Vzz holds 1.85 electrons, and the two across it 1.45 each on average. These counts move charge from anions to cations, so they compare only between sites with like neighbours, and to about 0.03 electron. In our tests such counts followed large changes of a gradient, but not always those of about 10%.", "Where the asymmetry is near 1, Vzz's sign and axis say little.", "The remaining notes are on the crystal's structure and ground state.", "Its volume ends 7% smaller than in the measured structure from which it began. The calculation leaves out thermal and zero-point expansion."]}, "run_times": {"this_property": ["r²SCAN+rVV10 single point with electric field gradients (54 atoms, 96 k-points): 21 s on 16 vCPUs (Intel Xeon).", "r²SCAN+rVV10 single point (54 atoms, 96 k-points): 38 s on 16 vCPUs (Intel Xeon).", "Together these used 16 vCPU-minutes."]}}